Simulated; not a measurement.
{"formula": "Hf2ZrCo4Si4", "space_group": "Immm", "property": "electric field gradients and quadrupole couplings", "method": {"name": "r²SCAN", "program": "our DFT code", "known_error": "In our tests on 74 crystals, none a known magnet or with a U, 83 quadrupole couplings lay typically 10% from the measured ones, but small ones can be far off, and in four salts with nearly degenerate d orbitals Fe's Mössbauer splittings were mostly 1.6 to 3 times too large."}, "notes": ["The gradients are for atoms at rest. Vzz is the tensor's principal value of largest size. A coupling is the size of eQVzz/h, for the isotope's tabulated quadrupole moment Q (Stone, IAEA, INDC(NDS)-0833, 2021). A site's number counts its element's sites in the structure's order.", "Spin–orbit coupling is left out, which can move the gradients at and beside Hf. In our tests it moved some heavy elements' by next to nothing, and Bi's in Bi₂Se₃ by over half.", "The gradients are those of the magnetic state, whose order, uneven filling of the orbitals or slight distortion can give a site a gradient or an asymmetry that the structure's symmetry forbids. Where it makes a site's atoms differ, the largest is given. An NQR line leaves out the hyperfine field of that order, which would split it.", "The remaining notes are on the crystal's structure and ground state.", "r²SCAN puts the magnetic metals Cr, Fe and Co too low in energy beside many of their compounds, so one that has been made can seem unstable, most of all where that element is among its competing phases.", "r²SCAN can give a metal moments that are too large, or that the real one lacks, and can choose the wrong order."], "caution": "Some of these results are doubtful; see the notes after them.", "values": {"sites": {"Hf": {"Vzz_1e21_V_per_m2": -7.32, "asymmetry": 0.96, "isotope": "177Hf", "quadrupole_coupling_size_MHz": 596, "highest_NQR_line_MHz": 115}, "Zr": {"Vzz_1e21_V_per_m2": -2.94, "asymmetry": 0.0, "isotope": "91Zr", "quadrupole_coupling_size_MHz": 12.5, "highest_NQR_line_MHz": 3.76}, "Co": {"Vzz_1e21_V_per_m2": -4.16, "asymmetry": 0.44, "Vzz_axis": "at 52° to its shortest bond (to Si)", "isotope": "59Co", "quadrupole_coupling_size_MHz": 42.2, "highest_NQR_line_MHz": 8.87}, "Si1": {"Vzz_1e21_V_per_m2": 2.41, "asymmetry": 0.61}, "Si2": {"Vzz_1e21_V_per_m2": -2.13, "asymmetry": 0.17}}}, "structure": {"cell": {"a": 3.777, "b": 6.399, "c": 12.583}, "sites": [["Hf", "4i", 0, 0, 0.3718], ["Zr", "2b", 0, 0.5, 0.5], ["Co", "8l", 0, 0.1983, 0.1763], ["Si", "4g", 0, 0.3058, 0], ["Si", "4j", 0.5, 0, 0.2171]], "relaxed_in": "r²SCAN", "starting_structure": "a calculated one from the Open Quantum Materials Database"}, "ground_state": {"method": "r²SCAN", "program": "our DFT code", "energy_above_hull_meV_per_atom": 16, "magnetic_order": "ferromagnetic"}, "repeats": [{"of": "a calculation of field gradients", "report": ["Electric field gradients at Co, by VASP in r²SCAN, for the crystal at rest. Vzz is the tensor's principal value of largest size, in 10²¹ V/m², and η its asymmetry. C_Q is the size of eQVzz/h, for ⁵⁹Co, which has spin 7/2 and Q = +420 mb. Every atom is held where it was in our DFT code's calculation of the field gradients.", "Co: Vzz = −4.27 at 51° to its shortest bond (to Si) and η = 0.44, so ⁵⁹Co has C_Q = 43.4 MHz and its highest NQR line at 9.11 MHz.", "Vzz at other sites: Hf −6.95 (with η = 0.95, so of unsure sign), Zr −2.85, Si1 +2.35, Si2 −2.19.", "Spin–orbit coupling is left out, which can move the gradients at and beside Hf.", "In our tests in r²SCAN, gradients of over 10²¹ V/m² differed between the two codes by 2.5% in the median, and by 14% or more at one site in ten.", "The number of sites follows from the structure, which the repeat holds, so it isn't checked."]}], "notes_on_the_results": {"notes": ["By Löwdin's projections, Co's d orbitals hold 7.95 electrons, and dxy + dx²−y² − (dxz + dyz)/2 − dz² is −0.04, with z along the axis of Vzz. These counts move charge from anions to cations, so they compare only between sites with like neighbours, and to about 0.03 electron. A positive imbalance makes Vzz more positive, but uneven p orbitals, which aren't counted, often outweigh it.", "At Hf, Zr, Si1 and Si2, a coarser mesh of k-points may change the gradient by up to a quarter, or by 0.04 × 10²¹ V/m² where it is small.", "Where the asymmetry is near 1, Vzz's sign and axis say little."]}, "run_times": {"this_property": ["Our DFT code, r²SCAN single point with electric field gradients, 2 runs (11 atoms, spin-polarised): 35 s (648 k-points) and 64 s (1,280 k-points) on 16 vCPUs (AMD EPYC).", "Our DFT code, r²SCAN single point (11 atoms, 768 k-points, spin-polarised): 52 s on 16 vCPUs (AMD EPYC).", "Together these used 40 vCPU-minutes."]}}